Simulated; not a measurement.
{"formula": "V3W3Al2", "space_group": "R32", "property": "optical response and colour of a metal", "method": {"name": "r²SCAN", "program": "dft", "known_error": "In our tests on 21 metals, its reflectance near 633 nm missed the measured one by 4 percentage points in the median, but by 19 to 28 in copper, TiN and AuAl₂, and in an earlier test by 38 in VN."}, "notes": ["The spectrum is that of independent particles, without local fields or spin–orbit coupling. The free electrons' damping isn't calculated, but taken as 0.1 eV. The transitions between bands are smeared by 0.1 eV, and their lifetimes, which would smooth peaks and dips, are left out.", "A reflectance is a flat surface's at normal incidence, and the colour is that of its mirror reflection in daylight. They and ε are means over polarisations. The film is free-standing and has that mean ε, and the sunlight is AM1.5G. The sphere is far smaller than the wavelength, and a value for a range is a mean over photon energy.", "These are the figures of the magnetic order that is given, and can change much with that order. The plasma energy and colour can be far off if the moments are false.", "The lowest plasmon is taken as the first energy at which ε₁ rises through zero with an ε₂ under 2, or under 5 if that zero is sharp. The strongest peak of energy loss can lie far higher. Over 8 eV ε₁ often grazes zero, so the plasmon can be many eV wide, and another zero could have counted. Its energy hasn't been tested against measurement."], "caution": "The crystal's structure or ground state is in some doubt; see the notes after the results.", "values": {"unscreened_plasma_energy_of_free_electrons_eV": 2.54, "polarisation_of_plasmon_and_onset": "none, as they are those of the mean ε", "lowest_plasmon_eV": 21.18, "interband_onset_eV": null, "reflectance_percent": {"450 nm": 57, "550 nm": 58, "633 nm": 59, "650 nm": 60}, "permittivity_at_633_nm": {"ε1": 3.0, "ε2": 31}, "interband_ε2": {"0.5 eV": 79, "0.75 eV": 56, "1 eV": 45, "1.25 eV": 39, "1.5 eV": 36, "2 eV": 30, "3 eV": 22, "5 eV": 11}, "colour_CIELAB": {"L*": 81, "a*": 0, "b*": 1, "C*": 1}, "sunlight_absorbed_by_an_opaque_piece_percent": 39, "daylight_through_a_10_nm_film_percent": 15, "width_of_hyperbolic_range_eV": 0.0, "absorption_of_a_small_sphere_in_water_um2_per_um3": {"400 to 700 nm": 9.9, "700 to 1350 nm": 3.5}, "mean_interband_ε2_from_800_to_2500_nm": 48}, "structure": {"cell": {"a": 6.92, "c": 8.375}, "sites": [["V", "9d", 0.7402, 0, 0], ["W", "9e", 0.2484, 0, 0.5], ["Al", "6c", 0, 0, 0.2426]], "relaxed_in": "r²SCAN", "starting_structure": "a calculated one from the Open Quantum Materials Database"}, "ground_state": {"method": "r²SCAN", "program": "dft", "energy_above_hull_meV_per_atom": 46, "magnetic_order": "ferromagnetic"}, "notes_on_the_results": {"notes": ["The free electrons' plasma energy is 2.54 eV (2.5 across c and 2.6 along c). The mean ε₁ first rises through zero at 0.62 eV, but with an ε₂ of 65 that is too damped to count as a plasmon. The lowest zero that is sharp, or has little loss, is the plasmon at 21.18 eV.", "The mean ε₂ of the transitions between bands is already over 1 at 0.3 eV, the lowest energy that is looked at, so no onset is given. A clear window, in which it stays under 1 just above the plasmon, is looked for only where the plasmon lies under 5 eV.", "The absorption of a small sphere of it in water has no strong, clear peak between 0.5 and 5 eV, but rises to 50 μm² per μm³ by 5 eV. The sphere's plasmon needs ε₁ near −3.5 and a small ε₂.", "From 2.44 eV to 2.78 eV, ε₁ is negative for one polarisation and positive for another, and that is the widest of several such stretches. But to count as hyperbolic it has to be larger in size than ε₂ in both, and no such range is 0.05 eV wide. Within that stretch it comes nearest at 2.64 eV, where ε is 0.82 + 24i across c and −1.1 + 25i along c.", "The remaining notes are on the crystal's structure and ground state.", "DFT often gives a metal weak moments that the real one lacks, so this one's may not be real."]}, "run_times": {"this_property": ["r²SCAN single point with independent-particle optics (8 atoms, 686 k-points, 112 bands, k·p interpolation between the k-points, spin-polarised): 3.5 min on 4 vCPUs (AMD EPYC)."]}}